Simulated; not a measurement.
{"material": "amorphous SiO₂/largely crystalline HfO₂ with an oxide layer of 50% Al and 50% Ce, at 10.9×10¹⁴ cations/cm²", "family": "thinner and thicker dipole layers between amorphous silica and largely crystalline hafnia", "design": {"dopant": "Al", "codopant": "Ce", "share": 50, "cations": 12}, "added_cations_1e14_per_cm2": {"Al": 5.44, "Ce": 5.44}, "method": "Learned potentials made this structure. NEP89 quenched the two films, and PET-MAD relaxed them, and then, with every mass set to 25 u, melted the middle of the stack at 5000 K, held it at 3200 K for 4.5 ps, cooled it to 1400 K in 9 ps and then to 100 K, and relaxed it. r²SCAN at 500 eV (PAW, Γ point, dipole correction) then relaxed it for up to 12 steps, towards 0.12 eV/Å. Atoms tagged 0 stayed where the potentials put them, and those tagged 2 moved as one body. The undoped stacks' and crystalline oxides' values were calculated beforehand in the DFT code, with the same PAW files. A threshold shift is the vacuum step of a blank, which is the same stack with a layer of HfO₂, less this stack's. The blank's layer has as many cations as this one. What HSE06 adds to the blank is taken from a blank with eight. No cell was tested for whether bonds still join the silica to the hafnia.", "check_against_measurements": "At this dose the method failed its check. With La, Al and Y, mean shifts from the blank were 0.37 V off, where predicting no shift gives 0.29, though the three came out in the measured order. From the stack with no layer, which wasn't the check's zero, they were 0.20 V off. The measured values were interpolated or scaled from other doses, and the other elements and quantities are unchecked at this one. Measured with Al alone, in other stacks: +40 mV for each 10¹⁴/cm² (Suarez-Segovia et al., IEEE Electron Device Letters), and +0.12 V for 0.56 nm of its oxide (Zheng et al., IEEE Transactions on Electron Devices, 2022). No measured shift was compared for Ce.", "limits": "There is no silicon channel, gate metal or fixed charge, and the layer was put at the interface by hand. The potentials have no explicit long-range electrostatics. PET-MAD's energies favour large dipoles more than r²SCAN's do, so it probably exaggerates differences between layers. The slab's free faces can set its gap. The melt's height is fixed by an assumed volume for each oxide, which the added thickness mostly repeats.", "note": "This is one small glass. Its step scatters from glass to glass by 0.6 to 1.2 V, depending on the layer, so only the mean of many is a prediction. A state's shares are as the DFT code divides it among the atoms, and another division would give other shares.", "zero_of_the_shifts": "The blank only adds HfO₂ to HfO₂, which should shift nothing, yet its vacuum step lies 0.41 ± 0.05 V from that of the stack with no layer, for an unknown cause. So the zero of these shifts is unsure by about that much, and those from the blank were mostly more negative than the measured ones.", "threshold_shift_of_all_cells_V": {"mean": -0.475, "standard_error": 0.065, "cells": 122, "mean_from_the_stack_with_no_layer": -0.058}, "r2SCAN": {"vacuum_step_hafnia_less_silica_eV": -1.098, "slab_gap_eV": 1.448, "highest_filled_state_shares": {"O": 0.95, "Si": 0.0, "Hf": 0.04, "Ce": 0.01, "Al": 0.0}, "lowest_empty_state_shares": {"O": 0.05, "Si": 0.0, "Hf": 0.0, "Ce": 0.95, "Al": 0.0}, "threshold_shift_V": -0.159, "largest_force_left_eV_per_angstrom": 0.113, "dopants": {"Al": {"effective_coordination_number": 4.19, "oxygen_bond_angstrom": 1.795, "share_of_its_oxygens_on_Si": 0.25, "share_of_its_oxygens_on_Hf": 0.35}, "Ce": {"effective_coordination_number": 5.36, "oxygen_bond_angstrom": 2.25, "share_of_its_oxygens_on_Si": 0.23, "share_of_its_oxygens_on_Hf": 0.5}}, "Si_O_Si_bridges": 42, "oxygens_on_one_Si": 12, "O_O_bonds": 0}, "HSE06_on_that_structure": {"vacuum_step_hafnia_less_silica_eV": -1.145, "slab_gap_eV": 2.836}, "structure_from_the_learned_potentials": {"cell_angstrom": [10.5, 10.5, 30.0], "elements": "O Si Si O O Si Si O O Si O O Si O O O O O Si O O O O O O O O O Si O O Si O O O Si Si O O O Si O O O Si O O Si O O Si Si Si O Si O O O O Si O O Si Si Si O Si Si O O O O Hf Hf O Hf Hf O O O Hf Hf O O O O O O O O O O Hf O O O Hf Hf Hf O O O O O O Hf O Hf O O O O O O O O O Hf Hf Hf O O O Hf O O O Hf O O Hf Hf Hf O O Hf O O Hf O O Hf O Hf O O O O O O Ce Ce O O O O O O Ce O Ce O O Ce O O O Al Al O Al O Al O Al Al Ce", "tags": "100010111110100100110000101010101110111100001000010111000110101000100110121112112212122212122221121221112221121211222221211111121211212222111122111111111111111111111111111111111", "positions_angstrom": [[10.453, 0.188, 9.857], [2.773, 7.508, 6.092], [5.548, 6.995, 6.896], [3.584, 1.217, 7.837], [8.371, 7.357, 13.787], [3.217, 6.475, 8.603], [9.69, 5.509, 10.579], [4.613, 1.258, 15.044], [2.202, 1.69, 9.846], [4.601, 0.373, 11.942], [7.514, 2.617, 9.288], [2.497, 7.604, 7.692], [4.165, 2.44, 14.069], [8.548, 8.969, 5.934], [0.393, 4.509, 6.671], [1.725, 9.718, 14.356], [6.854, 7.806, 7.408], [10.115, 5.268, 9.034], [3.725, 1.386, 9.429], [6.21, 0.229, 12.148], [9.142, 8.653, 8.505], [6.147, 5.694, 6.135], [2.276, 0.732, 5.705], [8.913, 0.657, 7.472], [0.627, 5.954, 11.317], [10.33, 0.14, 5.327], [1.61, 0.075, 11.876], [8.212, 4.478, 7.378], [1.037, 1.038, 10.735], [4.796, 1.503, 5.555], [9.065, 4.18, 11.236], [2.027, 4.667, 6.625], [2.933, 6.735, 10.175], [8.352, 9.396, 12.018], [4.813, 2.476, 9.854], [0.05, 9.358, 8.925], [6.065, 3.442, 9.5], [4.192, 0.13, 10.374], [8.425, 1.645, 12.005], [3.895, 9.673, 12.803], [6.69, 4.342, 6.836], [7.545, 0.778, 5.211], [4.416, 7.71, 5.94], [2.776, 3.269, 6.215], [7.72, 0.27, 11.468], [5.593, 3.934, 7.978], [2.401, 5.958, 5.657], [9.656, 5.201, 7.487], [9.346, 6.672, 6.876], [0.345, 2.331, 11.347], [8.824, 0.057, 5.94], [1.556, 7.262, 10.902], [2.26, 9.491, 12.876], [0.807, 8.241, 9.852], [1.202, 10.078, 6.032], [2.55, 5.073, 8.113], [4.798, 6.534, 8.257], [8.688, 6.723, 10.765], [6.062, 4.55, 10.674], [6.364, 1.635, 5.968], [9.762, 10.166, 16.977], [6.475, 1.238, 7.55], [9.514, 2.863, 12.089], [3.366, 1.736, 6.322], [7.773, 1.135, 8.534], [0.888, 9.844, 7.623], [9.176, 0.836, 15.89], [8.456, 7.984, 7.2], [6.737, 3.186, 5.723], [5.365, 3.572, 14.064], [7.641, 0.171, 9.831], [1.851, 8.677, 5.439], [2.878, 0.325, 19.323], [4.599, 2.023, 24.363], [6.269, 3.609, 16.902], [8.169, 3.059, 20.598], [2.953, 5.687, 19.483], [2.848, 0.875, 24.787], [2.883, 7.155, 20.862], [7.913, 9.443, 19.064], [2.846, 9.941, 23.26], [6.351, 9.939, 23.258], [1.62, 7.986, 16.535], [4.598, 3.276, 22.781], [6.514, 4.45, 21.199], [6.351, 8.566, 24.728], [9.849, 8.565, 24.739], [8.109, 8.528, 22.776], [7.97, 4.942, 15.662], [2.846, 6.127, 24.788], [2.871, 9.682, 21.103], [4.599, 0.552, 22.972], [9.846, 4.685, 23.264], [8.098, 5.804, 22.968], [6.349, 0.874, 24.786], [4.742, 6.914, 18.959], [7.967, 8.278, 20.711], [4.598, 7.274, 24.36], [4.439, 2.953, 20.658], [1.09, 8.528, 22.776], [8.101, 3.278, 22.779], [9.736, 7.144, 20.592], [6.248, 2.148, 20.342], [2.866, 0.221, 17.043], [1.097, 0.555, 22.971], [2.845, 4.687, 23.266], [4.597, 5.801, 22.973], [1.059, 8.155, 20.598], [4.636, 4.414, 19.28], [6.35, 3.316, 24.734], [2.76, 1.815, 20.854], [8.1, 0.555, 22.968], [7.776, 6.879, 18.974], [1.2, 9.487, 19.082], [1.097, 3.276, 22.784], [2.844, 8.567, 24.728], [6.348, 6.126, 24.787], [8.1, 2.022, 24.362], [6.348, 4.688, 23.263], [6.271, 5.637, 19.614], [4.599, 8.526, 22.776], [2.71, 3.03, 14.52], [2.805, 4.453, 21.152], [9.638, 5.811, 18.98], [6.313, 9.577, 21.206], [9.822, 9.582, 21.102], [9.882, 4.425, 20.74], [8.1, 7.274, 24.359], [1.833, 4.027, 18.912], [9.844, 3.314, 24.738], [1.238, 9.827, 16.258], [6.222, 2.019, 18.203], [1.095, 7.275, 24.361], [9.876, 1.899, 20.876], [9.845, 6.122, 24.789], [9.848, 9.936, 23.262], [9.848, 0.871, 24.789], [1.096, 5.802, 22.973], [4.624, 8.395, 20.687], [6.279, 7.08, 21.028], [1.791, 4.998, 16.219], [1.094, 3.01, 20.565], [2.848, 3.316, 24.739], [1.097, 2.021, 24.366], [9.987, 3.978, 17.584], [4.097, 1.798, 12.544], [1.128, 6.553, 19.089], [10.042, 3.436, 13.5], [6.283, 7.524, 12.254], [1.11, 1.608, 18.854], [6.363, 8.601, 17.702], [5.218, 5.622, 12.48], [3.098, 5.346, 12.843], [8.288, 2.06, 16.464], [4.256, 1.849, 18.799], [5.965, 0.342, 17.274], [1.91, 8.015, 12.28], [7.85, 4.349, 18.881], [1.353, 4.696, 13.726], [7.549, 7.813, 16.128], [6.808, 8.875, 14.29], [4.448, 9.526, 19.034], [8.153, 1.766, 18.975], [9.722, 0.302, 19.243], [0.043, 6.219, 14.724], [0.235, 1.415, 15.67], [9.723, 6.563, 17.078], [8.054, 7.652, 12.04], [8.804, 6.536, 15.39], [8.263, 10.469, 14.856], [8.288, 3.761, 17.002], [5.736, 6.029, 14.499], [4.487, 0.098, 16.272], [5.155, 9.017, 15.794], [0.829, 6.488, 16.32], [6.228, 4.534, 15.323], [1.357, 3.039, 16.965]]}, "structure_after_r2SCAN": {"cell_angstrom": [10.5, 10.5, 30.0], "elements": "O Si Si O O Si Si O O Si O O Si O O O O O Si O O O O O O O O O Si O O Si O O O Si Si O O O Si O O O Si O O Si O O Si Si Si O Si O O O O Si O O Si Si Si O Si Si O O O O Hf Hf O Hf Hf O O O Hf Hf O O O O O O O O O O Hf O O O Hf Hf Hf O O O O O O Hf O Hf O O O O O O O O O Hf Hf Hf O O O Hf O O O Hf O O Hf Hf Hf O O Hf O O Hf O O Hf O Hf O O O O O O Ce Ce O O O O O O Ce O Ce O O Ce O O O Al Al O Al O Al O Al Al Ce", "tags": "100010111110100100110000101010101110111100001000010111000110101000100110121112112212122212122221121221112221121211222221211111121211212222111122111111111111111111111111111111111", "positions_angstrom": [[10.453, 0.191, 9.855], [2.773, 7.508, 6.092], [5.548, 6.995, 6.896], [3.584, 1.217, 7.837], [8.206, 7.141, 13.573], [3.217, 6.475, 8.603], [9.64, 5.434, 10.557], [4.458, 1.101, 14.906], [2.228, 1.666, 9.887], [4.577, 0.235, 11.84], [7.542, 2.611, 9.278], [2.497, 7.604, 7.692], [4.011, 2.277, 13.919], [8.548, 8.969, 5.934], [0.393, 4.509, 6.671], [1.754, 9.598, 14.314], [6.854, 7.806, 7.408], [10.115, 5.268, 9.034], [3.736, 1.346, 9.419], [6.18, 0.135, 12.092], [9.142, 8.653, 8.505], [6.147, 5.694, 6.135], [2.276, 0.732, 5.705], [8.913, 0.657, 7.472], [0.549, 5.936, 11.297], [10.33, 0.14, 5.327], [1.628, -0.044, 11.832], [8.212, 4.478, 7.378], [1.059, 0.99, 10.753], [4.796, 1.503, 5.555], [9.111, 4.081, 11.246], [2.027, 4.667, 6.625], [2.904, 6.695, 10.174], [8.299, 9.256, 11.874], [4.85, 2.41, 9.849], [0.05, 9.358, 8.925], [6.076, 3.4, 9.474], [4.202, 0.024, 10.268], [8.41, 1.529, 11.963], [3.908, 9.524, 12.712], [6.69, 4.342, 6.836], [7.545, 0.778, 5.211], [4.416, 7.71, 5.94], [2.776, 3.269, 6.215], [7.693, 0.167, 11.418], [5.593, 3.934, 7.978], [2.401, 5.958, 5.657], [9.656, 5.201, 7.487], [9.346, 6.672, 6.876], [0.38, 2.253, 11.448], [8.824, 0.057, 5.94], [1.512, 7.212, 10.879], [2.267, 9.376, 12.838], [0.798, 8.226, 9.847], [1.202, 10.078, 6.032], [2.55, 5.073, 8.113], [4.798, 6.534, 8.257], [8.554, 6.577, 10.639], [6.08, 4.511, 10.636], [6.364, 1.635, 5.968], [9.516, 9.891, 16.694], [6.475, 1.238, 7.55], [9.484, 2.745, 12.11], [3.366, 1.736, 6.322], [7.773, 1.135, 8.534], [0.888, 9.844, 7.623], [9.007, 0.574, 15.592], [8.456, 7.984, 7.2], [6.737, 3.186, 5.723], [5.189, 3.419, 13.891], [7.597, 0.14, 9.789], [1.851, 8.677, 5.439], [2.675, 0.034, 19.022], [4.381, 1.668, 24.021], [6.1, 3.382, 16.661], [7.963, 2.765, 20.272], [2.744, 5.369, 19.144], [2.63, 0.52, 24.445], [2.663, 6.821, 20.518], [7.676, 9.172, 18.75], [2.628, 9.586, 22.918], [6.133, 9.584, 22.916], [1.495, 7.699, 16.278], [4.38, 2.921, 22.44], [6.293, 4.128, 20.852], [6.133, 8.211, 24.386], [9.631, 8.21, 24.398], [7.892, 8.173, 22.435], [7.799, 4.726, 15.414], [2.628, 5.772, 24.447], [2.619, 9.333, 20.753], [4.381, 0.196, 22.63], [9.628, 4.33, 22.922], [7.88, 5.449, 22.627], [6.132, 0.519, 24.444], [4.532, 6.61, 18.612], [7.744, 7.968, 20.381], [4.38, 6.919, 24.018], [4.234, 2.644, 20.328], [0.872, 8.173, 22.435], [7.883, 2.923, 22.438], [9.532, 6.843, 20.258], [6.054, 1.83, 20.002], [2.695, -0.03, 16.827], [0.88, 0.2, 22.629], [2.627, 4.332, 22.925], [4.379, 5.446, 22.632], [0.861, 7.854, 20.234], [4.427, 4.102, 18.944], [6.132, 2.961, 24.392], [2.557, 1.492, 20.545], [7.883, 0.2, 22.626], [7.542, 6.613, 18.653], [0.994, 9.187, 18.672], [0.879, 2.922, 22.442], [2.626, 8.212, 24.386], [6.13, 5.771, 24.445], [7.883, 1.666, 24.02], [6.13, 4.333, 22.922], [6.059, 5.321, 19.277], [4.382, 8.171, 22.435], [2.547, 2.843, 14.354], [2.598, 4.122, 20.808], [9.407, 5.528, 18.691], [6.089, 9.245, 20.855], [9.623, 9.26, 20.753], [9.695, 4.113, 20.429], [7.882, 6.919, 24.018], [1.631, 3.705, 18.594], [9.626, 2.959, 24.396], [1.052, 9.53, 16.164], [6.013, 1.725, 17.887], [0.877, 6.92, 24.019], [9.65, 1.585, 20.551], [9.627, 5.767, 24.447], [9.631, 9.581, 22.92], [9.63, 0.516, 24.447], [0.878, 5.447, 22.631], [4.396, 8.056, 20.365], [6.05, 6.759, 20.679], [1.62, 4.774, 15.974], [0.886, 2.686, 20.245], [2.63, 2.961, 24.397], [0.88, 1.666, 24.024], [9.814, 3.718, 17.255], [3.99, 1.637, 12.402], [0.926, 6.25, 18.731], [9.919, 3.284, 13.559], [6.146, 7.491, 12.096], [0.897, 1.3, 18.533], [6.094, 8.298, 17.442], [5.068, 5.535, 12.346], [3.002, 5.178, 12.651], [8.112, 1.819, 16.088], [4.058, 1.545, 18.491], [5.794, 0.029, 16.981], [1.887, 7.9, 12.28], [7.699, 4.104, 18.581], [1.234, 4.58, 13.566], [7.346, 7.608, 15.877], [6.603, 8.696, 14.063], [4.248, 9.222, 18.723], [7.968, 1.555, 18.596], [9.48, 0.015, 18.934], [-0.125, 6.041, 14.52], [0.083, 1.11, 15.434], [9.512, 6.357, 16.831], [7.922, 7.541, 11.867], [8.617, 6.337, 15.156], [8.125, 10.228, 14.528], [8.115, 3.482, 16.711], [5.561, 5.872, 14.365], [4.274, -0.169, 16.015], [4.899, 8.747, 15.524], [0.641, 6.236, 16.145], [6.063, 4.346, 15.129], [1.166, 2.748, 16.648]]}, "run_times": ["melt and quench of 2 cells with the learned potential PET-MAD, 64 runs (177 atoms): 2,208 to 4,843 s each on 4 vCPUs (AMD EPYC, Intel Xeon).", "r²SCAN relaxation, 127 runs (177 atoms): 506 to 12,526 s each on 16 vCPUs (AMD EPYC, Intel Xeon).", "HSE06 single point, 4 runs (177 atoms): 598 to 713 s each on 16 vCPUs (AMD EPYC).", "r²SCAN relaxation, with no result as it passed its time limit: 21,604 s on 16 vCPUs (AMD EPYC)."]}